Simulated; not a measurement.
{"formula": "ZnMn3F8", "space_group": "C222", "property": "lattice thermal conductivity", "of": {"temperature_K": 600}, "method": {"name": "the phonons' Boltzmann equation with three-phonon, four-phonon and isotope scattering but none by spins, and wave-like tunnelling between branches, on forces from r²SCAN+U", "program": "The DFT code, phono3py 4.13 and FourPhonon 1.3, with our own scripts for the force constants", "known_error": "In our tests near 300 K, some in PBEsol, crystals that were too anharmonic for this method or had imaginary modes came out at 0.3 to 4 times the measured value."}, "notes": ["The crystal is taken as perfectly ordered, and any mixing of its elements on one kind of site, as in a solid solution, would usually lower the conductivity, and greatly if their masses differ widely.", "An element's sites are numbered in the order in which the structure lists them.", "Wavevectors q are in the reciprocal axes of the conventional cell. After ≡ comes the shortest equivalent one.", "The remaining notes are on the crystal's structure and ground state.", "In our tests on five chlorides and bromides, the gap in r²SCAN with a U was up to 1.5 eV too narrow. We have tested no fluoride, whose gap may be several eV too narrow.", "r²SCAN+U can choose the wrong magnetic order, or give one to a crystal that really has none."], "caution": "Some of these results are doubtful; see the notes after them.", "values": {"conductivity_W_per_m_K": null}, "structure": {"cell": {"a": 5.61, "b": 9.978, "c": 6.242}, "sites": [["Zn", "2a", 0, 0, 0], ["Mn", "2d", 0, 0, 0.5], ["Mn", "4k", 0.25, 0.25, 0.2466], ["F", "4g", 0, 0.2066, 0], ["F", "4h", 0, 0.2136, 0.5], ["F", "8l", 0.2346, 0.0348, 0.2411]], "relaxed_in": "r²SCAN+U (U = 1.7 eV on Mn)", "starting_structure": "a calculated one from the Alexandria database"}, "ground_state": {"method": "r²SCAN+U", "program": "dft", "energy_above_hull_meV_per_atom": 82, "magnetic_order": "ferrimagnetic", "kind_of_order_is_decided_in_this_method": false}, "notes_on_the_results": {"notes": ["The conductivity isn't settled, since in displacements as large as thermal motion's at 600 K the cubic forces are 33.9% of the harmonic ones, and we trust force constants of the lattice at rest only up to 30%. The fitted force constants give no imaginary phonon.", "Its phonons' widths are on average 11.1% of their frequencies, where we trust this perturbation theory only up to 8%. The solution itself came to 1.66 W/(m K), as a mean over directions. That and the figures below may be far off, and count as no values. In our tests, crystals that were too anharmonic mostly came out at 0.4 to 0.9 times their measured conductivities, but CuI at 4 times. The force constants were fitted to the forces in 118 randomly displaced supercells, with Born charges found by perturbation theory with PBEsol+U, on the crystal as relaxed in that, with a U of 3.9 eV on Mn.", "By direction, the solution came to 1.60 W/(m K) along a, 1.75 along b and 1.62 along c.", "The forces are those of the ferrimagnetic state that was calculated, at 0 K. Its spins then have less symmetry than the crystal, so the fit averages the force constants over their domains, and misses the harmonic forces by 0.8%. Heat that the spins carry is left out, and so is their scattering of phonons. That scattering would lower the lattice's part, above all where the spins are disordered. In our test at 300 K, MnF₂, MnO and MnTe, and NiO and Fe₂O₃ with a U, came out at 0.7 to 1.4 times their measured conductivities, but Cr₂O₃ at 3.4 times.", "The heat capacity is 2.75 MJ/(m³ K). In displacements as large as classical thermal motion's, the cubic forces are 34% of the harmonic ones. The strongest bonds set that figure, which says little of a loosely held atom. Over all the modes, most of which carry little heat, the phonons' widths are on average 11.1% of their frequencies. Four-phonon collisions make 25% of the scattering of those that carry the heat.", "Half of the heat is carried by phonons below 51 cm⁻¹, and nine tenths below 161, in a spectrum that reaches 481. Half is carried by free paths of over 4.6 nm, in modes that hold 2.2% of the heat capacity. Half is carried by phonons that are faster than 2.1 km/s, and half by those that live longer than 2.0 ps. These medians follow whichever modes still carry the heat, so more scattering can raise them.", "By frequency, in steps of 25 cm⁻¹ from zero, the shares of the heat are 13, 35, 20, 10, 5, 4, 3, 2, 1 and 1%, with 5% above 250. By branch, counted from the lowest at each wavevector, the first 6 carry 29, 25, 17, 5, 4 and 2%, and the other 30 together 18%.", "These are the 8 modes with the largest shares of the heat on this mesh of 810 wavevectors, each with its number of equivalent wavevectors, its frequency, speed and lifetime, and their joint share: branch 3 at q = (0, 0, 1/9), ×2, 33 cm⁻¹, 5.5 km/s, 6.2 ps, 1.7%; branch 3 at q = (0, 1/5, 0), ×2, 29 cm⁻¹, 4.3 km/s, 7.3 ps, 1.4%; branch 1 at q = (1/9, 0, 0), ×2, 16 cm⁻¹, 2.4 km/s, 24 ps, 1.4%; branch 1 at q = (1/9, 1/5, 1/9), ×8, 21 cm⁻¹, 2.0 km/s, 11 ps, 1.4%; branch 2 at q = (1/9, 1/5, 1/9), ×8, 27 cm⁻¹, 2.2 km/s, 8.5 ps, 1.3%; branch 2 at q = (0, 1/5, 1/9), ×4, 24 cm⁻¹, 2.6 km/s, 10 ps, 1.3%; branch 3 at q = (1/9, 1/5, 0), ×4, 40 cm⁻¹, 3.9 km/s, 4.3 ps, 1.2%; branch 3 at q = (1/9, 0, 0), ×2, 26 cm⁻¹, 3.7 km/s, 8.0 ps, 1.2%. The modes nearest Γ also stand for the longer waves that the mesh misses, so their shares, and those of the lowest frequencies, depend on the mesh. The four-phonon rates are sampled at random, so the lifetime and share of a mode that is scattered mostly that way can be far off.", "It would be 22% higher without four-phonon scattering, the same with one isotope of each element, and 1% lower by relaxation times, which treat every collision as resisting the flow. Tunnelling between modes gives 36% of it, or 0.59 W/(m K), which is left out of the shares of the heat above. Our own correction for the longest sound waves, which phono3py's mesh samples poorly, gives 5% of the conductivity. In grains of 100 nm, whose walls scatter every phonon, it is 1.56 W/(m K), or 94% as much. That includes 0.60 W/(m K) of tunnelling, which was calculated again with the walls' scattering added to the modes' widths. Of the heat in those grains, tunnelling aside, half is carried below 54 cm⁻¹ and nine tenths below 167, and the lowest three branches carry 68%. With tunnelling, the conductivity within such a grain is 1.50 W/(m K) along a, 1.65 along b and 1.53 along c. Tunnelling isn't calculated again for the mean values without four-phonon scattering and with one isotope of each element, but is held at 0.59 W/(m K).", "By the fitted force constants, the lowest optical mode at Γ is 59 cm⁻¹, with 66% of its kinetic energy on Mn (54% on Mn2 and 12% on Mn1), 23% on F (14% on F3) and 11% on Zn; and the lowest mode of the waves that double the cell, at the zone-boundary point q = (1, 0, 0) ≡ (0, 1, 0), is 9 cm⁻¹, with 63% of its kinetic energy on Mn (63% on Mn2) and 37% on F (15% on F2 and 13% on F1). Under 40 cm⁻¹ the fit can be off by tens of cm⁻¹, and can hide a weak instability. A mode can be low because its atoms are heavy, so these shares needn't show which atom is held most loosely.", "At 600 K its phonons are strongly damped. Heat then also shifts their frequencies, which is left out, and can change the value by a third or more.", "In its harmonic spectrum, by frozen waves, a mode at Γ or on the zone's boundary is too soft, beside the calculation's noise, to be sure of its frequency or that it's real.", "The remaining notes are on the crystal's structure and ground state.", "The magnetic order is undecided, since the lowest states are too close to rank with confidence.", "The gap depends on the order: in r²SCAN+U and on the same k-points, another state, with opposed spins and no net moment, has a gap that is 0.13 eV wider."]}, "run_times": {"this_property": ["Drawing of randomly displaced supercells: 2 s on 4 vCPUs (AMD EPYC).", "r²SCAN+U single point, 118 runs (spin-polarised): from 7 s (36 atoms, 2×2×2 k-mesh) to 46 s (48 atoms, 9 k-points) on 16 vCPUs, summing to 30 min.", "r²SCAN+U single point, 4 runs (36 atoms, 6 k-points, spin-polarised): 27 to 30 s each on 4 vCPUs (AMD EPYC), summing to 1.9 min.", "PBEsol+U single point (12 atoms, 72 k-points, spin-polarised): 15 s on 4 vCPUs (AMD EPYC).", "PBEsol+U single point (12 atoms, 240 k-points, spin-polarised): 8 s on 16 vCPUs (AMD EPYC).", "PBEsol+U relaxation (12 atoms, 72 k-points, spin-polarised, 5 steps): 10 s on 16 vCPUs (AMD EPYC).", "PBEsol+U single point with band energies, 2 runs (12 atoms, 240 k-points, spin-polarised): 13 s (bands at 20 k-points) and 22 s (bands at 122 k-points) on 16 vCPUs (AMD EPYC).", "PBEsol+U DFPT permittivity and Born charges with their ground state (12 atoms, 60 k-points, further k-points of its own for the field's response, spin-polarised): 28 s on 16 vCPUs (AMD EPYC).", "phono3py and FourPhonon, phonon Boltzmann transport with three-phonon scattering and randomly sampled four-phonon processes, after a fit of force constants to given forces (12 atoms, 810 three-phonon q-points): 4.9 min on 16 vCPUs (AMD EPYC).", "Together these used 9.7 vCPU-hours."]}}